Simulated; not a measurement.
{"formula": "ZrTiS4", "space_group": "P-3m1", "property": "spin–orbit splittings at the band edges", "method": {"name": "r²SCAN with spin–orbit coupling", "program": "dft", "known_error": "In our tests on 11 semiconductors with no atom heavier than tellurium, r²SCAN's split-off energies were typically 5% under the measured ones (in Carrier and Wei, arXiv:cond-mat/0403409), while its gaps are usually too narrow, and its spin splittings have had only one test against measurement (Sakano et al., arXiv:1205.3005)."}, "notes": ["The bands, and so the gap, were made self-consistent with spin–orbit coupling, with no atom moved.", "The crystal has an inversion, which with time reversal keeps every level twofold, so no band's spins are split.", "Coordinates of k are in the reciprocal axes of the conventional cell."], "caution": "The crystal's structure or ground state is in some doubt; see the notes after the results.", "values": {"r²SCAN_gap_without_the_coupling_eV": 0.55, "r²SCAN_gap_with_the_coupling_eV": 0.54, "valence_top_at": "near k = (0.04, 0.03, 0)", "conduction_bottom_at": "M", "valence_spin_splitting_meV": 0, "valence_spin_splitting_coefficient_α_eV_Å": 0, "conduction_spin_splitting_meV": 0, "conduction_spin_splitting_coefficient_α_eV_Å": 0}, "structure": {"cell": {"a": 3.553, "c": 11.576}, "sites": [["Zr", "1a", 0, 0, 0], ["Ti", "1b", 0, 0, 0.5], ["S", "2d", "1/3", "2/3", 0.1294], ["S", "2d", "1/3", "2/3", 0.6164]], "relaxed_in": "r²SCAN+rVV10", "starting_structure": "a calculated one from the Materials Project"}, "ground_state": {"method": "r²SCAN+rVV10", "program": "dft", "energy_above_hull_meV_per_atom": 32, "magnetic_order": "none"}, "notes_on_the_results": {"notes": ["Without the coupling, neither edge is a threefold level that lies clear of the other bands, so no split-off energy is given.", "The remaining notes are on the crystal's structure and ground state.", "Another structure of this formula, one built by analogy in space group P2/m, lies 9 meV per atom below the crystal.", "At its size, the gap in r²SCAN+rVV10 is typically 20 to 40% too narrow, by our tests, and can be under half the real one."]}, "run_times": {"this_property": ["r²SCAN single point, 2 runs (6 atoms): 5 s (98 k-points) and 6 s (432 k-points) on 4 vCPUs (Intel Xeon).", "r²SCAN single point with band energies, 3 runs (6 atoms, 225 k-points): from 7 s (bands at 41 k-points) to 10 s (bands at 112 k-points) on 4 vCPUs (Intel Xeon), summing to 24 s.", "r²SCAN+SOC single point with band energies (6 atoms, 144 k-points, with a search for the band edges over many further k-points): 8 s on 16 vCPUs (AMD EPYC).", "Together these used 4.5 vCPU-minutes."]}}